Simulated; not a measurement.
{"formula": "KTaO3", "space_group": "Pm-3m", "property": "the elastic constants, and the bulk, shear and Young's moduli", "method": {"name": "small strains, starting from the crystal as relaxed in PBEsol", "program": "our DFT code", "run_in": "PBEsol", "as_run": ["Our DFT code strained the relaxed crystal, in PBEsol."], "in_general": "The cell is strained slightly along each independent direction, its atoms are relaxed, and the elastic constants are read from the stresses, in the ground state's own method and magnetic order. The moduli are Hill's means for a dense polycrystal at 0 K. They say how a perfect crystal gives at first, and nothing of when it yields or breaks. Our DFT code, VASP or ABINIT gives the forces and stresses, and our own scripts fit the constants to them. Outside our DFT code they also relax the atoms, and they correct VASP's stress for its cutoff."}, "notes": ["Our DFT code strained the relaxed crystal, in PBEsol."], "values": {"bulk_modulus_in_GPa": 203, "shear_modulus_in_GPa": 129, "Young's_modulus_in_GPa": 319}, "structure": {"cell": {"a": 3.985}, "sites": [["K", "1a", 0, 0, 0], ["Ta", "1b", 0.5, 0.5, 0.5], ["O", "3c", 0, 0.5, 0.5]], "relaxed_in": "PBEsol", "starting_structure": "a measured one from the Crystallography Open Database"}, "notes_on_the_results": {"notes": ["Elastic constants in GPa (atoms relaxed under strains of about 1%): C₁₁ = 454, C₁₂ = 77.6, C₄₄ = 99.6.", "A polycrystal, by Hill's mean: bulk modulus 203 GPa, shear modulus 129 GPa, Young's modulus 319 GPa, Poisson's ratio 0.24."]}, "run_times": {"this_calculation": ["Our DFT code, PBEsol relaxation in a fixed cell for the elastic constants, 2 runs (5 atoms, 250 k-points, 1 step): 6 to 7 s each on 4 vCPUs (Intel Xeon)."]}}